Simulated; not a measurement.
{"step": "CH3OH* → CH3O* + H*", "covered_by": "CH2CHCH2*, 3 in the cell, or 2.8 a nm²", "face": "Rh(211)", "about": "Part of a network of reactions for the thermal atomic layer deposition of Rh on itself. The slab was cut from the crystal at rev-vdW-DF2's lattice (a = 3.811 Å), and is 8.4 Å thick, with its lowest 50% of atoms held. It has (111) terraces three atoms wide, between (100) steps. In rev-vdW-DF2's tests of this slab with Cl, CO and an adatom, a finer k-mesh than the energies' moved an energy of adsorption by up to 0.02 eV (1.3%), a wider cell (where the site was the same) by 0.006 eV (0.4%), and more held layers by 0.03 eV (1.7%), where the percentages are of those energies' mean size. The clean slab has no moment in rev-vdW-DF2, but r²SCAN+rVV10 has a magnetic state that is 2 meV an atom lower, which isn't used.", "method": "Plane-wave PAW DFT in our DFT code. rev-vdW-DF2 made the structures and vibrations, from starts that learned potentials proposed, and r²SCAN+rVV10, optB88-vdW and RPBE are single points on those structures. optB88-vdW is close kin to rev-vdW-DF2, so their agreement shows little. RPBE has no dispersion, so it binds large fragments too weakly, to the slab and to each other. A star marks what is adsorbed. Energies are electronic, with no zero-point energy unless they say so. PET-MAD ran with D3 dispersion. The slab is Rh72, with its lowest 36 atoms held, in a cell of 1.07 nm² by 25 Å, with a dipole correction. Its k-mesh is 2×2 shifted for structures and 3×3 for energies, which are extrapolated from a Gaussian smearing of 0.2 eV. Each energy had a search for lower electronic states. rev-vdW-DF2's also tested for a magnet, and the other methods have spin only where it found one. In a bond or a structure the slab's atoms are marked (s) and the layer's (l), and z is from the slab's highest atom under the layer alone. Atoms count as bonded within 1.22 times the sum of their covalent radii plus 0.1 Å, and hollows of different stacking aren't told apart. Wavenumbers are with the slab held still, so by the reduced mass the stretch of a bond to one of its atoms is too low, by up to about half where that atom is much the lighter. The layer is held still too, so the stretch of a heavy atom's bond to one of its light atoms can be several times too low. The layer's copies are spectators, and whatever the equation names is added to them. Every structure has that same count, which stay whole on the slab but are arranged anew, and its energy is taken against the layer alone, as its own search arranged it, which needn't be the lowest way. What is added can squeeze the spectators into the rest of a small cell, which can cost more than on a wide face at this coverage. Only a metal atom that is added, bare or in a complex, may bond to spectators, and not if one of its ligands is their like. Any other bond to one counts as another species, and so as another step. Whether such a layer would form, or last at a process's temperature, isn't tested here. Each reactant and product is at its lowest found, in a cell of its own with the whole layer.", "the_layer_alone_in_rev-vdW-DF2": {"copies_by_their_bonds": {"C to 1 Rh (×3)": 3}}, "search": "The learned potential PET-MAD began 18 scans and 40 guesses with the bonds half made, tried tops in 64 further arrangements of the spectators, and refined the lowest. DFT tried 3 of its lowest paths, and a lower one may exist. Moves between sites, of the spectators too, are taken to be faster than the step.", "known_errors": ["Against 15 barriers of small molecules on Ru, Rh, Ir and NiAl, derived from measurements (three are those of functionals that match molecular beams, one of them RPBE), the mean absolute error was 0.41 eV (46% of the mean size) in rev-vdW-DF2, 0.50 (55%) in r²SCAN+rVV10, 0.35 (39%) in optB88-vdW and 0.16 (18%) in RPBE. On average rev-vdW-DF2 put the 7 from the gas 0.56 eV (77%) too low, the 5 splittings on the surface 0.29 eV (31%) too low and the 3 recombinations 0.28 eV (22%) too high. In rev-vdW-DF2, 29 differences between them of over 0.2 eV (0.87 on average) were 58% off, and 86% had the right sign. So rev-vdW-DF2 missed our pass mark (0.2 eV and 25%, with differences under 50% off and 85% right in sign). RPBE met it. Trends between faces are barely tested. No measured case had a halogen, a precursor or a large ligand, or was on Mo or a silicide.", "That check is of clean faces. Among spectators only two values were checked, water's binding among O on Ru and CO's barrier to burning among O on Rh (with 0.44 of a layer, against the measured 0.5), and the mean absolute error was 0.18 eV (20% of the mean size) in rev-vdW-DF2, 0.33 (37%) in r²SCAN+rVV10, 0.18 (21%) in optB88-vdW and 0.27 (30%) in RPBE. These are too few for a pass.", "A lower arrangement may exist. A fragment that is no step's reactant has seldom had such a start.", "Of 161 random states and tops on covered faces, a search twice as long from another seed found one lower by over 0.1 eV for 29 (18%), by 1.12 eV at most, and only a higher one for 25. It found one for 1 of the 2 that had none.", "In 14 random cases with no spin in the narrower cells, VASP's r²SCAN+rVV10 gave the saddles' heights over their two ends within 0.008 eV of this program's on average (1.0% of their mean size), and 0.04 eV at worst."], "outcome": "The top is a saddle that was converged on DFT's forces, with a negative curvature along its mode. DFT relaxations from its two sides gave the structures before and after it. Those could stop at 0.05 eV/Å, so either may be a shelf and no true minimum.", "top_above_the_reactants_eV": {"covered": {"rev-vdW-DF2": 0.7, "r²SCAN+rVV10": 0.74, "optB88-vdW": 0.74, "RPBE": 0.88, "range": "0.18 eV, 24% of their mean size (0.04 eV without RPBE)"}, "clean": {"rev-vdW-DF2": 0.51, "r²SCAN+rVV10": 0.54, "optB88-vdW": 0.58, "RPBE": 0.71}}, "top_above_the_free_molecule_eV": {"covered": {"rev-vdW-DF2": 0.08, "r²SCAN+rVV10": -0.06, "optB88-vdW": 0.04, "RPBE": 1.09, "range": "1.15 eV, 362% of their mean size (0.14 eV without RPBE)", "signs": "differ"}, "clean": {"rev-vdW-DF2": -0.31, "r²SCAN+rVV10": -0.44, "optB88-vdW": -0.28, "RPBE": 0.51}}, "top_above_the_products_eV": {"covered": {"rev-vdW-DF2": 0.96, "r²SCAN+rVV10": 1.07, "optB88-vdW": 0.97, "RPBE": 0.93, "range": "0.14 eV, 14% of their mean size (0.11 eV without RPBE)"}, "clean": {"rev-vdW-DF2": 1.03, "r²SCAN+rVV10": 1.14, "optB88-vdW": 1.09, "RPBE": 1.12}}, "reaction_energy_eV": {"covered": {"rev-vdW-DF2": -0.26, "r²SCAN+rVV10": -0.33, "optB88-vdW": -0.23, "RPBE": -0.05, "range": "0.28 eV, 129% of their mean size (0.10 eV without RPBE)", "signs": "agree"}, "clean": {"rev-vdW-DF2": -0.51, "r²SCAN+rVV10": -0.6, "optB88-vdW": -0.51, "RPBE": -0.41}}, "rise_of_the_top_from_the_clean_face_eV": {"rev-vdW-DF2": 0.39, "r²SCAN+rVV10": 0.39, "optB88-vdW": 0.32, "RPBE": 0.58, "range": "0.26 eV, 62% of their mean size (0.07 eV without RPBE)", "signs": "agree"}, "rates": {"about": "By transition-state theory, at kT/h over the highest in free energy of the top and the two sides, with no tunnelling, diffusion or count of equivalent paths. Where two fragments meet, a constant is per site, and is to be multiplied by both coverages. The adsorbate's atoms vibrate harmonically on a rigid slab, with imaginary modes and those under 50 cm⁻¹ raised to that, which understates the entropy of what is loosely bound. They leave out the layer's own vibrations and the entropy of its arrangements.", "°C": [200, 300, 400], "forward": {"rev-vdW-DF2_zero_point_change_to_the_top_eV": -0.21, "rev-vdW-DF2_prefactor_over_the_top_at_300_°C_per_s": "2.2e+12", "log10_rate_constant_per_s": {"rev-vdW-DF2": [7.1, 8.1, 8.8], "r²SCAN+rVV10": [6.7, 7.8, 8.5], "optB88-vdW": [6.7, 7.8, 8.5], "RPBE": [5.3, 6.5, 7.4], "range": [1.8, 1.6, 1.4], "range_without_RPBE": [0.4, 0.3, 0.3]}}, "backward": {"rev-vdW-DF2_zero_point_change_to_the_top_eV": -0.07, "rev-vdW-DF2_prefactor_over_the_top_at_300_°C_per_s": "7.4e+12", "log10_rate_constant_per_s": {"rev-vdW-DF2": [3.3, 5.0, 6.2], "r²SCAN+rVV10": [2.2, 4.1, 5.4], "optB88-vdW": [3.2, 5.0, 6.2], "RPBE": [3.6, 5.3, 6.5], "range": [1.4, 1.2, 1.1], "range_without_RPBE": [1.1, 0.9, 0.8]}}, "from_the_gas": {"about": "Of an ideal gas that is trapped at every collision, and then either leaves or takes this step, on 15 sites a nm². It assumes a free way to where the path begins, which may be a ready hole in the layer, so the real chance may be orders of magnitude lower.", "collisions_per_site_and_s_at_10_Pa": [14000.0, 13000.0, 12000.0], "log10_chance_per_collision_if_the_way_in_is_free": {"rev-vdW-DF2": [-3.4, -3.4, -3.4], "r²SCAN+rVV10": [-1.9, -2.2, -2.3], "optB88-vdW": [-3.0, -3.1, -3.1], "RPBE": [-14.1, -12.3, -10.9], "range": [12.2, 10.1, 8.6], "range_without_RPBE": [1.5, 1.2, 1.1]}}}, "in_rev-vdW-DF2": {"apart": {"CH3OH*": "O to 1 Rh", "CH3O*": "O to 2 Rh", "H*": "H to 3 Rh"}, "along_the_path": {"before": {"eV_against_the_top_on_the_structures_mesh": -0.7, "parting_O5–H6_Å": 0.99, "bonded": "O to 1 Rh"}, "top": {"eV_against_the_top_on_the_structures_mesh": 0.0, "parting_O5–H6_Å": 1.55, "bonded": "O to 1 Rh; H to 1 Rh"}, "after": {"eV_against_the_top_on_the_structures_mesh": -0.35, "parting_O5–H6_Å": 2.69, "bonded": "O to 1 Rh; H to 2 Rh"}}, "at_the_top": {"bonds_to_the_slab_Å": {"O5–Rh(s)": [2.1], "H6–Rh(s)": [1.69]}, "own_bonds_Å": {"C1–H2": 1.1, "C1–H3": 1.12, "C1–H4": 1.11, "C1–O5": 1.41}, "bader_charge_e": -0.31, "bader_charges_e": {"C1": 0.51, "H2": -0.01, "H3": -0.01, "H4": -0.0, "O5": -0.95, "H6": 0.15}, "work_function_eV": {"the_layer_alone": 4.25, "with_it": 4.22}, "wavenumbers_cm-1": "546i 98 159 192 219 252 366 644 972 1071 1109 1114 1384 1394 1404 2700 2882 2935", "to_the_nearest_spectators_Å": ["H2–H(l) 2.14", "H4–H(l) 2.26", "O5–H(l) 2.39"], "structure_Å": "C1 0.00 0.00 1.99; H2 0.65 0.83 2.33; H3 0.66 -0.74 1.47; H4 -0.43 -0.50 2.88; O5 -1.05 0.45 1.17; H6 -1.26 -0.67 0.13; Rh(s) -0.56 1.28 -0.70; Rh(s) -0.93 -1.27 -1.43; H(l) 0.49 2.95 2.58; H(l) -1.95 -2.10 2.39; H(l) -3.27 -0.03 1.91"}}, "notes": ["In RPBE the reactant lies above the free molecule at this structure, so barriers and rates from that state mean little there."], "doubts": ["The barrier to getting through the layer from the gas has no estimate here, and may be what limits this step."], "run_times": ["a search for a fragment's layers with the learned potential PET-MAD (152 atoms): 5,100 s on 16 vCPUs (AMD EPYC).", "anneals by molecular dynamics, and relaxations with a learned potential, and not DFT (96 atoms): 37 s on one shared H100.", "relaxations with a learned potential, and not DFT (96 atoms): 2 s on one shared H100.", "rev-vdW-DF2 relaxation of a slab in our DFT code, 4 runs (96 atoms): 194 to 557 s each on 16 vCPUs (AMD EPYC).", "rev-vdW-DF2 single point on a slab in our DFT code, with a search for lower electronic states, 4 runs (96 to 102 atoms): 27 to 535 s each on 16 vCPUs (AMD EPYC).", "a search for a fragment's poses with the learned potential PET-MAD (78 atoms): 266 s on 16 vCPUs (Intel Xeon).", "a search for a step's saddles with the learned potential PET-MAD, 2 runs (78 to 102 atoms): 637 to 802 s each on 16 vCPUs (AMD EPYC, Intel Xeon).", "a search for a fragment's poses among spectators with the learned potential PET-MAD (102 atoms): 711 s on 16 vCPUs (Intel Xeon).", "rev-vdW-DF2 search for a saddle and its ends in our DFT code, with the learned potential PET-MAD choosing the steps (102 atoms): 810 s on 16 vCPUs (AMD EPYC).", "r²SCAN+rVV10 single point on a slab in our DFT code, with a search for lower electronic states, 2 runs (96 to 102 atoms): 392 to 517 s each on 16 vCPUs (Intel Xeon).", "optB88-vdW single point on a slab in our DFT code, with a search for lower electronic states, 2 runs (96 to 102 atoms): 161 to 162 s each on 16 vCPUs (Intel Xeon).", "RPBE single point on a slab in our DFT code, with a search for lower electronic states, 2 runs (96 to 102 atoms): 71 to 88 s each on 16 vCPUs (Intel Xeon).", "rev-vdW-DF2 force constants of an adsorbate by finite differences in our DFT code (102 atoms): 1,436 s on 16 vCPUs (Intel Xeon)."]}